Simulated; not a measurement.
{"formula": "ZnMnSeS", "space_group": "R3m", "property": "lattice thermal conductivity", "of": {"temperature_K": 600}, "method": {"name": "the phonons' Boltzmann equation with three-phonon, four-phonon and isotope scattering but none by spins, and wave-like tunnelling between branches, on forces from r²SCAN", "program": "The DFT code, phono3py 4.13 and FourPhonon 1.3, with our own scripts for the force constants", "known_error": "In our tests near 300 K, some in PBEsol, crystals that were too anharmonic for this method or had imaginary modes came out at 0.3 to 4 times the measured value."}, "notes": ["Se and S are ordered here on sites with like surroundings, over which a real sample may mix them at random. The conductivity is the ordered model's. Scattering by disorder is left out, so the disordered alloy's may be several times lower, above all where it mixes unlike masses.", "Wavevectors q are in the reciprocal axes of the conventional cell.", "The remaining notes are on the crystal's structure and ground state.", "A non-collinear magnetic order, of which none was calculated, may be lower.", "r²SCAN can choose the wrong magnetic order, or give one to a crystal that really has none."], "caution": "Some of these results are doubtful; see the notes after them.", "values": {"conductivity_W_per_m_K": null}, "structure": {"cell": {"a": 3.969, "c": 19.498}, "sites": [["Zn", "3a", 0, 0, 0], ["Mn", "3a", 0, 0, 0.4921], ["Se", "3a", 0, 0, 0.6227], ["S", "3a", 0, 0, 0.12]], "relaxed_in": "r²SCAN", "starting_structure": "a calculated one from the Alexandria database"}, "ground_state": {"method": "r²SCAN", "program": "dft", "energy_above_hull_meV_per_atom": 18, "magnetic_order": "antiferromagnetic"}, "notes_on_the_results": {"notes": ["The conductivity isn't settled, since in displacements as large as thermal motion's at 600 K the cubic forces are 31.0% of the harmonic ones, and we trust force constants of the lattice at rest only up to 30%. Its phonons' widths are on average 4.0% of their frequencies. The fitted force constants give no imaginary phonon.", "The solution itself came to 5.82 W/(m K), as a mean over directions. That and the figures below may be far off, and count as no values. In our tests, crystals that were too anharmonic mostly came out at 0.4 to 0.9 times their measured conductivities, but CuI at 4 times. The force constants were fitted to the forces in 108 randomly displaced supercells, with Born charges found by perturbation theory with PBEsol+U, on the crystal as relaxed in that, with a U of 3.9 eV on Mn.", "By direction, the solution came to 6.02 W/(m K) in the plane of a and b, and 5.42 along c.", "The forces are those of the antiferromagnetic state that was calculated, at 0 K. Its spins then have less symmetry than the crystal, so the fit averages the force constants over their domains, and misses the harmonic forces by 2.4%. Heat that the spins carry is left out, and so is their scattering of phonons. That scattering would lower the lattice's part, above all where the spins are disordered. In our test at 300 K, MnF₂, MnO and MnTe, and NiO and Fe₂O₃ with a U, came out at 0.7 to 1.4 times their measured conductivities, but Cr₂O₃ at 3.4 times.", "The heat capacity is 1.83 MJ/(m³ K). In displacements as large as classical thermal motion's, the cubic forces are 31% of the harmonic ones. The strongest bonds set that figure, which says little of a loosely held atom. Over all the modes, most of which carry little heat, the phonons' widths are on average 4.0% of their frequencies, and would be 2.4% without four-phonon scattering. Four-phonon collisions make 28% of the scattering of those that carry the heat.", "Half of the heat is carried by phonons below 43 cm⁻¹, and nine tenths below 98, in a spectrum that reaches 318 and whose widest gap runs from 240 to 279. Half is carried by free paths of over 52 nm, in modes that hold 1.1% of the heat capacity. Half is carried by phonons that are faster than 2.3 km/s, and half by those that live longer than 23 ps. These medians follow whichever modes still carry the heat, so more scattering can raise them.", "By frequency, in steps of 20 cm⁻¹ from zero, the shares of the heat are 12, 35, 24, 11, 8, 3 and 2%, with 5% above 140. By branch, counted from the lowest at each wavevector, the first 6 carry 29, 30, 22, 5, 10 and 2%, and the other 6 together 0%.", "These are the 8 modes with the largest shares of the heat on this mesh of 3,249 wavevectors, each with its number of equivalent wavevectors, its frequency, speed and lifetime, and their joint share: branch 3 at q = (1/19, 0, 0), ×6, 24 cm⁻¹, 4.8 km/s, 74 ps, 4.3%; branch 2 at q = (1/19, 0, 0), ×6, 12 cm⁻¹, 2.4 km/s, 230 ps, 3.3%; branch 3 at q = (1/19, 0, 1/3), ×6, 33 cm⁻¹, 4.3 km/s, 59 ps, 2.8%; branch 3 at q = (0, 1/19, 1/3), ×6, 35 cm⁻¹, 4.5 km/s, 47 ps, 2.3%; branch 3 at q = (1/19, 1/19, 1/3), ×12, 47 cm⁻¹, 4.3 km/s, 29 ps, 2.1%; branch 1 at q = (1/19, 0, 0), ×6, 11 cm⁻¹, 2.2 km/s, 150 ps, 2.0%; branch 2 at q = (1/19, 0, 1/3), ×6, 19 cm⁻¹, 2.5 km/s, 120 ps, 1.9%; branch 3 at q = (1/19, 1/19, 0), ×6, 40 cm⁻¹, 4.4 km/s, 42 ps, 1.6%. The modes nearest Γ also stand for the longer waves that the mesh misses, so their shares, and those of the lowest frequencies, depend on the mesh. The four-phonon rates are sampled at random, so the lifetime and share of a mode that is scattered mostly that way can be far off.", "It would be 41% higher without four-phonon scattering, 1% higher with one isotope of each element, and 1% lower by relaxation times, which treat every collision as resisting the flow. Tunnelling between modes gives 2% of it, or 0.14 W/(m K), which is left out of the shares of the heat above. Our own correction for the longest sound waves, which phono3py's mesh samples poorly, gives 10% of the conductivity. In grains of 100 nm, whose walls scatter every phonon, it is 3.52 W/(m K), or 60% as much. That includes 0.13 W/(m K) of tunnelling, which was calculated again with the walls' scattering added to the modes' widths. Of the heat in those grains, tunnelling aside, half is carried below 57 cm⁻¹ and nine tenths below 124, and the lowest three branches carry 71%. With tunnelling, the conductivity within such a grain is 3.77 W/(m K) along a, 3.77 along b and 3.01 along c.", "By the fitted force constants, the lowest optical mode at Γ is 60 cm⁻¹, moving the atoms mostly perpendicular to c, with 42% of its kinetic energy on Mn, 20% on S, 20% on Zn and 18% on Se; and the lowest mode of the waves that double the cell, at q = (0, 0, 3/2), is 38 cm⁻¹, moving the atoms mostly perpendicular to c, with 43% of its kinetic energy on Se and 42% on Zn. Under 40 cm⁻¹ the fit can be off by tens of cm⁻¹, and can hide a weak instability. A mode can be low because its atoms are heavy, so these shares needn't show which atom is held most loosely.", "A separate calculation of its harmonic spectrum, by frozen waves, found no imaginary mode at its own wavevectors.", "The remaining notes are on the crystal's structure and ground state.", "In its magnetic order, a distortion strains the crystal by up to 0.4%, which is averaged out in the structure that is given.", "Without a U, the gap in r²SCAN of a compound with moments on an open d shell can be several times too narrow."]}, "run_times": {"this_property": ["Drawing of randomly displaced supercells: 1 s on 4 vCPUs (AMD EPYC).", "r²SCAN single point, 104 runs (spin-polarised): from 7 s (24 atoms, 12 k-points) to 67 s (40 atoms, 2×2×2 k-mesh) on 16 vCPUs, summing to 31 min.", "r²SCAN single point, 8 runs (24 atoms, 2×2×2 k-mesh, spin-polarised): 12 to 27 s each on 4 vCPUs (AMD EPYC), summing to 2.5 min.", "PBEsol+U single point, 2 runs (8 atoms, spin-polarised): 11 s (60 k-points) and 22 s (225 k-points) on 4 vCPUs (AMD EPYC).", "PBEsol+U relaxation (8 atoms, 60 k-points, spin-polarised, 5 steps): 19 s on 4 vCPUs (AMD EPYC).", "PBEsol+U single point with band energies (8 atoms, 225 k-points, bands at 112 k-points, spin-polarised): 14 s on 16 vCPUs (AMD EPYC).", "PBEsol+U single point with band energies (8 atoms, 225 k-points, bands at 11 k-points, spin-polarised): 17 s on 4 vCPUs (AMD EPYC).", "PBEsol+U DFPT permittivity and Born charges with their ground state (8 atoms, 80 k-points, 270-point k-mesh for the density and further k-points of its own for the field's response, spin-polarised): 2.3 min on 16 vCPUs (Intel Xeon).", "phono3py and FourPhonon, phonon Boltzmann transport with three-phonon scattering and randomly sampled four-phonon processes, after a fit of force constants to given forces (4 atoms, 3,249 three-phonon q-points): 2.1 min on 16 vCPUs (AMD EPYC).", "Together these used 9.8 vCPU-hours."]}}